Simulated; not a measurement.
{"formula": "Ni2MnAl", "space_group": "P4/mmm", "property": "optical response and colour of a metal", "method": {"name": "r²SCAN", "program": "dft", "known_error": "In our tests on 21 metals, its reflectance near 633 nm missed the measured one by 4 percentage points in the median, but by 19 to 28 in copper, TiN and AuAl₂, and in an earlier test by 38 in VN."}, "notes": ["The spectrum is that of independent particles, without local fields or spin–orbit coupling. The free electrons' damping isn't calculated, but taken as 0.1 eV. The transitions between bands are smeared by 0.1 eV, and their lifetimes, which would smooth peaks and dips, are left out.", "A reflectance is a flat surface's at normal incidence, and the colour is that of its mirror reflection in daylight. They and ε are means over polarisations. The film is free-standing and has that mean ε, and the sunlight is AM1.5G. The sphere is far smaller than the wavelength, and a value for a range is a mean over photon energy.", "These are the figures of the magnetic order that is given, and can change much with that order. The plasma energy and colour can be far off if the moments are false.", "The lowest plasmon is taken as the first energy at which ε₁ rises through zero with an ε₂ under 2, or under 5 if that zero is sharp. The strongest peak of energy loss can lie far higher. Over 8 eV ε₁ often grazes zero, so the plasmon can be many eV wide, and another zero could have counted. Its energy hasn't been tested against measurement.", "The remaining notes are on the crystal's structure and ground state.", "r²SCAN can give a metal moments that are too large, or that the real one lacks, and can choose the wrong order."], "caution": "The crystal's structure or ground state is in some doubt; see the notes after the results.", "structure": {"cell": {"a": 3.89, "c": 3.174}, "sites": [["Ni", "2e", 0, 0.5, 0.5], ["Mn", "1a", 0, 0, 0], ["Al", "1c", 0.5, 0.5, 0]], "relaxed_in": "r²SCAN", "starting_structure": "a calculated one from the Open Quantum Materials Database"}, "values": {"unscreened_plasma_energy_of_free_electrons_eV": 5.57, "least_unscreened_plasma_energy_over_polarisations_eV": 5.19, "polarisation_of_plasmon_and_onset": "along c", "lowest_plasmon_eV": 15.92, "interband_onset_eV": null, "reflectance_percent": {"450 nm": 44, "550 nm": 47, "633 nm": 53, "650 nm": 54}, "permittivity_at_633_nm": {"ε1": -1.6, "ε2": 15}, "interband_ε2": {"0.5 eV": 32, "0.75 eV": 33, "1 eV": 25, "1.25 eV": 18, "1.5 eV": 16, "2 eV": 14, "3 eV": 12, "5 eV": 8.4}, "plasmonic_quality_−ε1/ε2_at_633_nm": 0.11, "colour_CIELAB": {"L*": 75, "a*": 3, "b*": 4, "C*": 5}, "sunlight_absorbed_by_an_opaque_piece_percent": 42, "daylight_through_a_10_nm_film_percent": 32, "width_of_hyperbolic_range_eV": 0.0, "absorption_of_a_small_sphere_in_water_um2_per_um3": {"400 to 700 nm": 18, "700 to 1350 nm": 6.7}, "mean_interband_ε2_from_800_to_2500_nm": 24}, "ground_state": {"method": "r²SCAN", "program": "dft", "energy_above_hull_meV_per_atom": 24, "magnetic_order": "ferromagnetic"}, "notes_on_the_results": {"notes": ["The free electrons' plasma energy is 5.57 eV (5.2 across c and 6.3 along c). The plasmon is given for light polarised along c, where the crystal conducts best. That polarisation's ε₁ first rises through zero at 2.32 eV, but with an ε₂ of 9.2 that is too damped to count as a plasmon. The lowest zero that is sharp, or has little loss, is the plasmon at 15.92 eV.", "For light polarised along c, the ε₂ of the transitions between bands is already over 1 at 0.3 eV, the lowest energy that is looked at, so no onset is given. A clear window, in which it stays under 1 just above the plasmon, is looked for only where the plasmon lies under 5 eV.", "At 633 nm, by axis, ε is 0.51 + 17i across c and −5.9 + 11i along c. Depending on the polarisation, it reflects 51% across c and 58% along c, a contrast of 7 points.", "The absorption of a small sphere of it in water has no strong, clear peak between 0.5 and 5 eV, but rises to 63 μm² per μm³ by 5 eV. The sphere's plasmon needs ε₁ near −3.5 and a small ε₂.", "From 1.58 eV to 2.31 eV, ε₁ is negative for one polarisation and positive for another, and that is the widest of several such stretches. But to count as hyperbolic it has to be larger in size than ε₂ in both, and no such range is 0.05 eV wide. Within that stretch it comes nearest at 1.80 eV, where ε is 1.5 + 17i across c and −9.3 + 14i along c.", "The remaining notes are on the crystal's structure and ground state.", "The crystal lies 24 meV per atom above another structure of this formula, one built by analogy with a form of Ni₂MnGa, in space group I4/mmm.", "Another structure of this formula, one from the Materials Project in space group Fm-3m, lies 20 meV per atom below the crystal."]}, "run_times": {"this_property": ["r²SCAN single point with independent-particle optics (4 atoms, 4,320 k-points, 2,160-point k-mesh for the optics, 63 bands, k·p interpolation between the k-points, spin-polarised): 2.2 min on 4 vCPUs (Intel Xeon)."]}}